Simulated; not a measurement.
{"formula": "Y2SnSe4", "space_group": "Cmcm", "property": "band gap", "method": {"name": "HSE06, without phonons or spin–orbit coupling, but for the values that name the coupling", "program": "dft", "known_error": "In our tests on 150 semiconductors to which it gave 1 to 4 eV, HSE06 missed the measured gap by 0.3 eV on average, and was up to about 1 eV too narrow in ionic ones."}, "notes": ["HSE06's band edges were sought on its k-mesh, at points where the ground state's bands lie at or near their edges, and where its own levels pointed to a narrower gap. So a place that symmetry doesn't fix is usually taken from those bands, and is only rough.", "The change that spin–orbit coupling makes to the gap is from HSE06 made self-consistent with it.", "Coordinates of k are in the reciprocal axes of the conventional cell."], "values": {"band_gap_eV": 1.54, "gap_type": "indirect", "valence_top_at": "Γ", "conduction_bottom_at": "zone-boundary point k = (0, 1, 0)", "least_direct_gap_eV": 2.05, "least_direct_gap_at": "near k = (0, 0.84, 0)", "band_gap_with_spin_orbit_eV": 1.51, "least_direct_gap_with_spin_orbit_eV": 2.02}, "structure": {"cell": {"a": 4.073, "b": 13.429, "c": 13.965}, "sites": [["Y", "8f", 0, 0.3629, 0.066], ["Sn", "4c", 0, 0.1016, 0.25], ["Se", "4a", 0, 0, 0], ["Se", "4c", 0, 0.455, 0.25], ["Se", "8f", 0, 0.2711, 0.6174]], "relaxed_in": "r²SCAN+rVV10", "starting_structure": "a calculated one from the Alexandria database"}, "ground_state": {"method": "r²SCAN+rVV10", "program": "dft", "energy_above_hull_meV_per_atom": 38, "band_gap_eV": 1.17, "band_gap_with_spin_orbit_eV": 1.15, "magnetic_order": "none"}, "run_times": {"this_property": ["HSE06 single point with band energies, 2 runs (14 atoms): 11 s (12 k-points, bands at 1 k-point) and 32 s (40 k-points, bands at 4 k-points) on 16 vCPUs (AMD EPYC).", "HSE06+SOC single point with band energies (14 atoms, 12 k-points, bands at 1 k-point): 40 s on 32 vCPUs (AMD EPYC).", "Together these used 33 vCPU-minutes."]}}